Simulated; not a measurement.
{"formula": "ZnFeSnF6", "space_group": "C2", "property": "magnetic ordering temperature, exchange couplings and magnons", "method": {"name": "r²SCAN+U (U = 2.5 eV on Fe) fit to collinear orders' energies, with a classical Monte Carlo", "program": "The DFT code and UppASD 6.0.2", "known_error": "On oxides and fluorides with a U it was mostly too low, and came within a quarter of the measured ordering temperature for 7 of 9 in our first test but only 1 of 11 in a second, where it gave 0.1 to 2 times the measured one, and it was far too high for a ferromagnetic iodide."}, "notes": ["These values belong to the calculated collinear order, which may well not be the real one, and another order would have others.", "The couplings are from the energies of collinear orders, with the relaxed crystal held. 20 runs were made, in cells of up to 36 atoms. The k-meshes have 18 to 45 points.", "The model leaves out anisotropy, which can hold a collinear order against a small gain.", "The Curie–Weiss temperature is much rougher than an ordering temperature, and can have the wrong sign where couplings compete.", "A coupling's neighbours are the number of such pairs that an atom of its first site has, on average.", "With the same couplings, quantum spins S would have mean-field and Curie–Weiss temperatures (S + 1)/S times as large as these classical ones.", "With a U the couplings and magnons may still be too strong. Classical spins order too low, which can hide that in the temperature.", "The values leave out spin–orbit coupling.", "The remaining notes are on the crystal's structure and ground state.", "In our tests on five chlorides and bromides, the gap in r²SCAN with a U was up to 1.5 eV too narrow. We have tested no fluoride, whose gap may be several eV too narrow.", "r²SCAN+U can choose the wrong magnetic order, or give one to a crystal that really has none."], "caution": "Some of these results are doubtful; see the notes after them.", "values": {"curie_temperature_K": null, "mean_field_temperature_K": null, "curie_weiss_temperature_K": -1.0, "model_keeps_the_order": false, "magnon_bandwidth_meV": null, "mean_spins_with_what_they_induce_μB": {"Fe": 4.0}, "chief_couplings": [{"pair": "Fe–Fe", "distance_Å": 5.07, "neighbours": 2, "J_meV": -0.08}, {"pair": "Fe–Fe", "distance_Å": 5.35, "neighbours": 2, "J_meV": 0.02}, {"pair": "Fe–Fe", "distance_Å": 5.47, "neighbours": 4, "J_meV": -0.01}, {"pair": "Fe–Fe", "distance_Å": 7.35, "neighbours": 2, "J_meV": -0.01}, {"pair": "Fe–Fe", "distance_Å": 7.39, "neighbours": 2, "J_meV": -0.01}, {"pair": "Fe–Fe", "distance_Å": 7.45, "neighbours": 4, "J_meV": -0.01}, {"pair": "Fe–Fe", "distance_Å": 7.47, "neighbours": 4, "J_meV": 0.0}]}, "structure": {"cell": {"a": 5.347, "b": 9.553, "c": 5.071, "beta": 90.33}, "sites": [["Zn", "2a", 0, 0, 0], ["Fe", "2a", 0, 0.6714, 0], ["Sn", "2b", 0, 0.3464, 0.5], ["F", "4c", 0.1396, 0.8428, 0.7823], ["F", "4c", 0.1766, 0.5092, 0.7669], ["F", "4c", 0.1854, 0.1474, 0.7973]], "relaxed_in": "r²SCAN+U (U = 2.5 eV on Fe)", "starting_structure": "a calculated one from the Alexandria database"}, "ground_state": {"method": "r²SCAN+U", "program": "dft", "energy_above_hull_meV_per_atom": 60, "magnetic_order": "ferromagnetic", "kind_of_order_is_decided_in_this_method": false}, "notes_on_the_results": {"notes": ["They are fitted to E = −Σ J e·e over pairs of unit vectors, so a positive J favours parallel spins. There are 7 couplings, out to 7.5 Å, which take in those of longer bonds. The fit misses the energies by 0.00 meV per spin, where those energies span 0.26 meV per spin. One of the orders lies 0.26 meV per spin below the calculated order.", "All of one atom's couplings add up to: Fe −0.26 meV.", "Cooled in UppASD, the model ends in another collinear order, 0.26 meV per spin below this order. In that state the Fe–Fe pairs at 5.07 Å that are parallel in this order have a mean cosine of −1.00, and the Fe–Fe pairs at 7.45 Å that are parallel in this order have a mean cosine of −1.00.", "In a classical Monte Carlo (UppASD) the cooled state orders at 0.66 K, against 1.0 K in mean field. Since that state isn't the collinear order that was calculated, neither of its temperatures is given as a value.", "The remaining notes are on the crystal's structure and ground state.", "The magnetic order is undecided, since the lowest states are too close to rank with confidence.", "The gap depends on the order: in r²SCAN+U and on the same k-points, another state, with opposed spins and no net moment, has a gap that is 0.09 eV wider."]}, "run_times": {"this_property": ["r²SCAN+U single point, 6 runs (18 atoms, spin-polarised): from 23 s to 34 s (both of those: 36 k-points) on 4 vCPUs (AMD EPYC), summing to 2.9 min.", "r²SCAN+U single point, 14 runs (spin-polarised): from 11 s (18 atoms, 36 k-points) to 44 s (36 atoms, 24 k-points) on 16 vCPUs (AMD EPYC), summing to 5.5 min.", "UppASD, classical Heisenberg Monte Carlo temperature scan with the model's ground state (1 spin and 10 couplings per cell, supercells of some thousands of spins): 34 s on 16 vCPUs (AMD EPYC).", "Together these used 1.8 vCPU-hours."]}}